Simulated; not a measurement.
{"formula": "Np2Pt2In", "space_group": "P4/mbm", "property": "Mössbauer parameters", "of": {"nucleus": "237Np"}, "method": {"name": "r²SCAN", "program": "dft", "known_error": "In our tests its isomer shifts missed 6 measured ones by 6 mm/s on average, of a range of 92."}, "notes": ["The parameters are for atoms at rest. They are calculated with harder PAW data than usual. Velocities are for the γ ray of 59.54 keV. The coupling is eQVzz, for the ground level's tabulated quadrupole moment Q of +3886 mb (Stone, IAEA, INDC(NDS)-0833, 2021).", "The isomer shift is against NpAl₂, from the density at the nucleus by a straight line that is fitted to the measured shifts of 6 sites. So few sites, of which only one is in a metal, make the known error itself unsure. The one of Np(VI) was missed by 16 mm/s when it was left out of the fit. We haven't compared this nucleus's calculated couplings with measured ones.", "Spin–orbit coupling is left out, which can move the gradients at and beside Np, Pt and In. In our tests it moved some heavy elements' by next to nothing, and Bi's in Bi₂Se₃ by over half.", "The gradients are those of the magnetic state, whose order, uneven filling of the orbitals or slight distortion can give a site a gradient or an asymmetry that the structure's symmetry forbids.", "The remaining notes are on the crystal's structure and ground state.", "A partly filled 5f shell has several states in r²SCAN, and a calculation can end in one that is up to 0.1 eV per atom above the lowest, with another gap and another ranking of the magnetic orders. In our tests, r²SCAN's volumes for metals with moments on uranium, plutonium or americium ran from 6% too small to 15% too large.", "The ground state's moments on neptunium are the spins alone, without the orbital moments that spin–orbit coupling brings. The real moments on neptunium, and their order, may be quite different, and in many such metals they vanish.", "DFT can miss strong correlation in the 5f bands of neptunium, so the real states at the Fermi level may be quite different.", "r²SCAN can give a metal moments that are too large, or that the real one lacks, and can choose the wrong order."], "caution": "The crystal's structure or ground state is in some doubt; see the notes after the results.", "structure": {"cell": {"a": 7.764, "c": 3.811}, "sites": [["Np", "4g", 0.1699, 0.6699, 0], ["Pt", "4h", 0.3676, 0.8676, 0.5], ["In", "2b", 0, 0, 0.5]], "relaxed_in": "r²SCAN", "starting_structure": "a calculated one from the Materials Project"}, "values": {"sites": {"Np": {"isomer_shift_mm_per_s": 2, "quadrupole_coupling_mm_per_s": null}}}, "ground_state": {"method": "r²SCAN", "program": "dft", "energy_above_hull_meV_per_atom": 7, "magnetic_order": "antiferromagnetic"}, "notes_on_the_results": {"notes": ["At Np the calculation gives a quadrupole coupling eQVzz of ±22.43 mm/s, from Vzz = ±11.5 and η = 0.99, with Vzz in 10²¹ V/m².", "No quadrupole coupling is given as a value, since the f shell may be partly filled, and this calculation can't be relied on for which of its orbitals are filled.", "No hyperfine field is given, since at Np it usually comes mostly from the 5f electrons' orbital moment, which needs spin–orbit coupling.", "The remaining notes are on the crystal's structure and ground state.", "In its magnetic order, a distortion shifts atoms by up to 0.07 Å, which is averaged out in the structure that is given."]}, "run_times": {"this_property": ["r²SCAN single point with electric field gradients, 2 runs (20 atoms, spin-polarised, 800 eV cutoff): 7.0 min (224 k-points) and 19 min (384 k-points) on 16 vCPUs (AMD EPYC)."]}}